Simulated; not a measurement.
{"material": "amorphous SiO₂/largely crystalline HfO₂ with an oxide layer of 50% C and 50% Gd", "family": "dipole layers between amorphous silica and largely crystalline hafnia", "design": {"dopant": "Gd", "codopant": "C", "share": 50}, "added_cations_1e14_per_cm2": {"C": 3.63, "Gd": 3.63}, "method": "Learned potentials made this structure. NEP89 quenched the two films, and PET-MAD relaxed them, and then, with every mass set to 25 u, melted the middle of the stack at 5000 K, held it at 3200 K for 4.5 ps, cooled it to 1400 K in 9 ps and then to 100 K, and relaxed it. r²SCAN in VASP at 420 eV (PAW, Γ point, dipole correction) then relaxed it for up to 12 steps, towards 0.12 eV/Å. Atoms tagged 0 stayed where the potentials put them, and those tagged 2 moved as one body. A threshold shift is the vacuum step of a blank, which is the same stack with a layer of HfO₂, less this stack's. The learned potential is poor for open 4f shells, so it melted Y in place of Gd, and only the DFT relaxation tells the two apart. There Gd is trivalent, with its 4f electrons held in the core, so their levels are left out of the gap. In trials with C alone, no chain of bonds joined the silica to the hafnia in 12 of 16 cells. The shift of such a cell is that of two separate faces with the oxide between them, and not of a bonded gate stack. About half of the carbon was free CO₂. Our DFT code has no PAW file of Eu, Gd or Yb with 4f in the core, so VASP calculated these cells. The undoped ones are our DFT code's.", "check_against_measurements": "This method missed its check: for six elements, differences between mean shifts were 0.32 V off, where 0.25 was allowed and predicting no change gives 0.44. That supports a large change's direction, and not its size. The other quantities are unchecked. No measured shift was compared for C. Measured with Gd alone, in other stacks: about −0.35 V from a cap of unknown dose, though +0.11 V without the gate's silicon overlayer (Caraveo-Frescas et al., Applied Physics Letters, 2012).", "limits": "There is no silicon channel, gate metal or fixed charge, and the layer was put at the interface by hand. The potentials have no explicit long-range electrostatics. PET-MAD's energies favour large dipoles more than r²SCAN's do, so it probably exaggerates differences between layers. The slab's free faces can set its gap. The melt's height is fixed by an assumed volume for each oxide, which the added thickness mostly repeats.", "note": "This is one small glass. Its step scatters from glass to glass by 0.6 to 1.2 V, depending on the layer, so only the mean of many is a prediction. A state's shares are of its weight inside VASP's PAW spheres, and another division would give other shares.", "zero_of_the_shifts": "The blank only adds HfO₂ to HfO₂, which should shift nothing, yet its vacuum step lies 0.26 ± 0.05 V from that of the stack with no layer, for an unknown cause. So the zero of these shifts is unsure by about that much, and those from the blank were mostly more negative than the measured ones.", "threshold_shift_of_all_cells_V": {"mean": -0.53, "standard_error": 0.09, "cells": 125, "mean_from_the_stack_with_no_layer": -0.276}, "r2SCAN": {"vacuum_step_hafnia_less_silica_eV": -1.136, "slab_gap_eV": 4.546, "highest_filled_state_shares": {"O": 0.95, "Si": 0.0, "Hf": 0.05, "Gd": 0.0, "C": 0.0}, "lowest_empty_state_shares": {"O": 0.18, "Si": 0.0, "Hf": 0.67, "Gd": 0.12, "C": 0.03}, "threshold_shift_V": -0.229, "largest_force_left_eV_per_angstrom": 0.331, "dopants": {"C": {"effective_coordination_number": 2.49, "oxygen_bond_angstrom": 1.227, "share_of_its_oxygens_on_Si": 0.0, "share_of_its_oxygens_on_Hf": 0.3}, "Gd": {"effective_coordination_number": 5.23, "oxygen_bond_angstrom": 2.286, "share_of_its_oxygens_on_Si": 0.2, "share_of_its_oxygens_on_Hf": 0.6}}, "Si_O_Si_bridges": 46, "oxygens_on_one_Si": 4, "O_O_bonds": 0}, "structure_from_the_learned_potentials": {"cell_angstrom": [10.5, 10.5, 30.0], "elements": "O O O O O Si Si O Si Si Si Si O O O O O O Si O O O Si O Si Si O Si Si O O O O O O Si O O O O Si O O O O Si Si Si O O O Si Si Si O O O O O O O Si O O O Si O O Si Si O O Hf O O O Hf Hf O O O O Hf O O Hf O O Hf O Hf O O O Hf O O O O O Hf Hf O O O O O O O Hf O O O O O O O Hf Hf Hf Hf O O O O O Hf O O Hf Hf O O Hf Hf O O Hf Hf O Hf Hf O O O O O Gd O C O Gd O Gd O O O C Gd O C O C O O O", "tags": "0001110111010010110000111011001110100011000101001010110000100111100011111221121121211121112222111222211222222112111211222111222222121121121112211111111111111111111111", "positions_angstrom": [[0.65, 7.372, 8.752], [7.923, 1.244, 8.981], [8.606, 9.774, 5.968], [2.136, 2.539, 13.915], [2.772, 9.424, 10.902], [8.098, 6.474, 10.034], [7.054, 9.508, 6.41], [6.946, 6.076, 11.101], [8.253, 2.793, 9.311], [4.269, 9.667, 13.731], [3.577, 5.791, 7.343], [7.285, 3.013, 13.065], [9.646, 9.429, 8.275], [1.666, 3.479, 5.416], [8.896, 7.851, 10.269], [0.365, 2.667, 7.514], [0.36, 4.629, 12.061], [3.87, 7.08, 10.709], [6.63, 6.561, 7.146], [2.725, 1.775, 7.037], [2.504, 6.864, 6.743], [7.392, 6.573, 8.59], [2.7, 1.52, 12.823], [1.636, 1.157, 11.601], [6.263, 4.592, 11.06], [6.426, 0.661, 8.718], [5.65, 0.605, 10.148], [9.607, 4.099, 11.24], [10.016, 9.482, 6.707], [9.395, 3.806, 5.643], [9.643, 2.858, 10.171], [9.199, 5.314, 10.234], [6.821, 1.61, 12.37], [0.58, 0.2, 6.524], [6.119, 4.088, 12.601], [1.262, 1.297, 7.527], [8.175, 3.65, 7.956], [7.003, 2.709, 5.716], [7.091, 3.457, 10.242], [3.591, 8.199, 13.216], [0.353, 3.848, 6.367], [1.536, 0.612, 8.956], [5.041, 6.431, 7.434], [4.145, 1.812, 12.059], [3.737, 4.37, 6.597], [2.937, 7.997, 11.662], [5.783, 1.675, 6.026], [3.136, 2.977, 6.032], [8.642, 3.64, 12.443], [4.432, 2.27, 5.299], [1.519, 3.763, 18.945], [7.929, 3.869, 6.369], [3.58, 5.534, 10.249], [1.573, 10.491, 10.475], [6.676, 9.743, 7.983], [6.801, 7.912, 6.241], [5.627, 1.62, 7.66], [6.175, 0.134, 5.584], [5.32, 10.022, 12.551], [0.434, 5.36, 6.984], [0.163, 8.031, 6.29], [10.152, 8.491, 9.48], [0.299, 9.492, 10.574], [4.942, 4.704, 10.166], [1.599, 7.107, 11.989], [0.928, 6.899, 7.197], [2.892, 5.455, 8.774], [7.207, 5.324, 6.259], [5.488, 0.926, 11.74], [1.649, 5.491, 12.426], [2.762, 4.836, 11.445], [1.934, 5.476, 14.002], [10.246, 2.632, 19.149], [1.504, 0.134, 22.688], [10.248, 8.239, 24.698], [4.832, 4.058, 18.648], [6.831, 7.974, 19.438], [3.251, 1.55, 23.172], [5.32, 6.622, 18.892], [1.425, 1.298, 19.049], [6.753, 0.18, 24.643], [10.157, 2.858, 16.892], [10.249, 6.799, 23.175], [10.276, 9.329, 20.825], [4.968, 1.472, 19.153], [8.439, 5.167, 20.51], [5.0, 7.913, 22.885], [3.277, 2.091, 17.105], [5.122, 10.473, 20.528], [8.553, 1.349, 19.172], [5.001, 9.387, 24.273], [8.512, 5.385, 22.689], [3.25, 0.181, 24.645], [8.497, 7.911, 22.887], [1.384, 0.045, 20.605], [4.345, 6.144, 15.932], [3.304, 3.952, 20.732], [6.747, 8.239, 24.701], [5.0, 2.665, 22.881], [6.752, 5.43, 24.644], [5.001, 4.136, 24.272], [1.552, 5.124, 20.58], [10.294, 1.356, 21.023], [10.253, 5.43, 24.648], [3.251, 5.432, 24.646], [3.251, 8.241, 24.699], [8.512, 0.133, 22.689], [1.503, 5.384, 22.689], [10.253, 0.179, 24.646], [5.458, 5.429, 17.302], [10.179, 4.026, 20.627], [8.501, 2.662, 22.886], [0.884, 7.201, 16.849], [7.178, 4.92, 16.535], [1.372, 6.276, 18.775], [1.5, 7.912, 22.888], [1.443, 9.146, 18.835], [3.15, 2.545, 19.215], [3.249, 6.801, 23.174], [6.748, 6.8, 23.175], [1.501, 9.386, 24.274], [6.753, 7.73, 16.765], [6.663, 4.064, 20.622], [3.208, 6.454, 21.016], [5.005, 0.138, 22.688], [10.253, 2.989, 24.696], [8.501, 9.385, 24.274], [6.749, 2.991, 24.698], [1.504, 2.662, 22.885], [1.503, 4.135, 24.274], [8.548, 10.413, 20.586], [3.253, 2.99, 24.698], [6.698, 6.577, 21.063], [4.899, 5.317, 20.539], [6.75, 1.552, 23.173], [10.324, 6.494, 21.009], [6.721, 2.031, 17.248], [8.504, 4.136, 24.273], [6.82, 2.508, 19.309], [6.745, 1.292, 20.998], [8.125, 3.212, 16.495], [10.252, 1.549, 23.172], [5.002, 5.386, 22.687], [3.223, 1.204, 21.007], [8.453, 9.122, 18.992], [6.768, 9.256, 21.001], [5.704, 9.582, 18.732], [2.644, 7.056, 15.192], [7.593, 2.823, 14.623], [0.16, 9.738, 14.715], [3.298, 9.429, 19.869], [10.177, 7.812, 19.249], [4.836, 9.629, 15.216], [1.745, 3.139, 15.97], [3.284, 9.246, 17.592], [0.835, 8.81, 14.533], [1.956, 5.281, 16.826], [1.388, 6.21, 17.482], [4.934, 0.423, 17.072], [8.412, 3.784, 18.737], [7.285, 7.862, 15.737], [9.988, 0.156, 14.9], [2.722, 9.234, 18.698], [8.356, 6.54, 19.076], [7.827, 7.999, 14.734], [2.972, 0.143, 13.677]]}, "structure_after_r2SCAN": {"cell_angstrom": [10.5, 10.5, 30.0], "elements": "O O O O O Si Si O Si Si Si Si O O O O O O Si O O O Si O Si Si O Si Si O O O O O O Si O O O O Si O O O O Si Si Si O O O Si Si Si O O O O O O O Si O O O Si O O Si Si O O Hf O O O Hf Hf O O O O Hf O O Hf O O Hf O Hf O O O Hf O O O O O Hf Hf O O O O O O O Hf O O O O O O O Hf Hf Hf Hf O O O O O Hf O O Hf Hf O O Hf Hf O O Hf Hf O Hf Hf O O O O O Gd O C O Gd O Gd O O O C Gd O C O C O O O", "tags": "0001110111010010110000111011001110100011000101001010110000100111100011111221121121211121112222111222211222222112111211222111222222121121121112211111111111111111111111", "positions_angstrom": [[0.65, 7.372, 8.752], [7.923, 1.244, 8.981], [8.606, 9.774, 5.968], [2.173, 2.565, 13.814], [2.791, 9.429, 10.735], [8.103, 6.468, 10.029], [7.054, 9.508, 6.41], [6.971, 6.053, 11.114], [8.279, 2.783, 9.29], [4.215, 9.521, 13.549], [3.577, 5.791, 7.343], [7.352, 2.906, 12.916], [9.646, 9.429, 8.275], [1.666, 3.479, 5.416], [8.897, 7.844, 10.27], [0.365, 2.667, 7.514], [0.455, 4.576, 11.922], [3.947, 7.092, 10.544], [6.63, 6.561, 7.146], [2.725, 1.775, 7.037], [2.504, 6.864, 6.743], [7.392, 6.573, 8.59], [2.741, 1.514, 12.767], [1.656, 1.123, 11.591], [6.292, 4.57, 11.042], [6.426, 0.661, 8.718], [5.597, 0.546, 10.091], [9.663, 4.082, 11.166], [10.016, 9.482, 6.707], [9.395, 3.806, 5.643], [9.689, 2.842, 10.103], [9.211, 5.308, 10.195], [6.884, 1.536, 12.171], [0.58, 0.2, 6.524], [6.172, 4.005, 12.562], [1.262, 1.297, 7.527], [8.175, 3.65, 7.956], [7.003, 2.709, 5.716], [7.137, 3.454, 10.226], [3.498, 8.146, 12.966], [0.353, 3.848, 6.367], [1.536, 0.612, 8.956], [5.041, 6.431, 7.434], [4.186, 1.781, 12.013], [3.737, 4.37, 6.597], [2.91, 7.967, 11.416], [5.783, 1.675, 6.026], [3.136, 2.977, 6.032], [8.711, 3.6, 12.377], [4.432, 2.27, 5.299], [1.315, 3.469, 18.525], [7.929, 3.869, 6.369], [3.645, 5.521, 10.21], [1.565, 10.488, 10.446], [6.676, 9.743, 7.983], [6.801, 7.912, 6.241], [5.627, 1.62, 7.66], [6.175, 0.134, 5.584], [5.349, 9.98, 12.505], [0.434, 5.36, 6.984], [0.163, 8.031, 6.29], [10.152, 8.489, 9.485], [0.29, 9.499, 10.58], [4.993, 4.674, 10.116], [1.555, 7.084, 11.622], [0.928, 6.899, 7.197], [2.892, 5.455, 8.774], [7.207, 5.324, 6.259], [5.502, 0.874, 11.67], [1.655, 5.555, 12.3], [2.879, 4.881, 11.466], [1.84, 5.709, 13.863], [10.021, 2.299, 18.835], [1.251, -0.232, 22.286], [9.996, 7.873, 24.296], [4.78, 3.707, 18.322], [6.567, 7.647, 19.063], [2.999, 1.185, 22.77], [5.08, 6.293, 18.504], [1.185, 1.004, 18.711], [6.5, -0.185, 24.241], [9.986, 2.574, 16.67], [9.997, 6.433, 22.773], [10.018, 9.004, 20.387], [4.722, 1.154, 18.844], [8.228, 4.848, 20.147], [4.747, 7.548, 22.482], [3.082, 1.787, 16.846], [4.872, 10.119, 20.162], [8.308, 1.055, 18.801], [4.748, 9.021, 23.871], [8.259, 5.02, 22.287], [2.998, -0.184, 24.242], [8.245, 7.546, 22.485], [1.124, -0.303, 20.215], [4.425, 5.767, 15.498], [3.087, 3.635, 20.329], [6.494, 7.874, 24.299], [4.748, 2.299, 22.479], [6.499, 5.064, 24.242], [4.748, 3.771, 23.87], [1.342, 4.801, 20.202], [10.042, 1.006, 20.642], [10.001, 5.064, 24.246], [2.998, 5.066, 24.244], [2.999, 7.876, 24.297], [8.259, -0.232, 22.287], [1.25, 5.018, 22.287], [10.0, -0.186, 24.244], [5.409, 5.085, 16.949], [9.986, 3.703, 20.261], [8.248, 2.297, 22.484], [0.624, 6.864, 16.582], [7.157, 4.657, 16.222], [1.255, 6.044, 18.524], [1.247, 7.546, 22.486], [1.169, 8.904, 18.388], [2.909, 2.194, 18.903], [2.996, 6.436, 22.771], [6.496, 6.435, 22.773], [1.248, 9.021, 23.872], [6.626, 7.374, 16.465], [6.446, 3.74, 20.341], [2.995, 6.116, 20.649], [4.753, -0.228, 22.286], [10.0, 2.624, 24.294], [8.248, 9.02, 23.872], [6.496, 2.625, 24.295], [1.251, 2.296, 22.482], [1.25, 3.77, 23.871], [8.285, 10.087, 20.184], [3.0, 2.624, 24.296], [6.442, 6.249, 20.674], [4.694, 4.996, 20.155], [6.497, 1.187, 22.771], [10.042, 6.153, 20.607], [6.476, 1.767, 16.926], [8.252, 3.77, 23.871], [6.534, 2.233, 19.003], [6.496, 0.938, 20.616], [7.992, 2.912, 16.309], [10.0, 1.183, 22.77], [4.749, 5.021, 22.285], [2.963, 0.848, 20.632], [8.153, 8.816, 18.598], [6.507, 8.918, 20.619], [5.432, 9.263, 18.371], [2.848, 7.096, 15.148], [7.633, 2.544, 14.432], [0.266, 9.706, 14.325], [3.026, 9.101, 19.464], [9.897, 7.475, 18.788], [4.663, 9.165, 15.036], [1.591, 3.046, 15.856], [3.053, 8.65, 17.21], [0.859, 8.695, 14.274], [2.111, 5.205, 16.621], [1.306, 6.004, 17.225], [4.774, 0.191, 16.757], [8.17, 3.474, 18.46], [7.173, 7.526, 15.434], [10.167, 0.204, 14.383], [2.452, 8.837, 18.299], [8.059, 6.2, 18.696], [7.726, 7.697, 14.432], [3.036, 0.138, 13.638]]}, "run_times": ["melt and quench of 2 cells with the learned potential PET-MAD, 64 runs (166 atoms): 3,452 to 7,091 s each on 4 vCPUs (AMD EPYC).", "r²SCAN relaxation in VASP, 126 runs (166 atoms): 1,033 to 8,499 s each on 16 vCPUs (AMD EPYC, Intel Xeon).", "HSE06 single point in VASP, 4 runs (166 atoms): 1,476 to 3,916 s each on 16 vCPUs (AMD EPYC)."]}